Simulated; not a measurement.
{"formula": "GaMoSbO6", "space_group": "P4_2nm", "property": "piezoelectric response", "method": {"name": "r²SCAN, from the Berry phases and stresses of strained cells, the Born charges and the vibrations at Γ, at 0 K, with those charges from Berry phases, and with the electronic permittivity in HSE06, in its magnetic order and averaged over that order's domains", "program": "dft", "known_error": "In our tests of r²SCAN on three crystals like wurtzite, d₃₃ was 2 to 20% from the measured one, and a soft crystal's coefficients, or those whose electrons' and atoms' parts largely cancel, can be much further off; none of those tests was on a magnet."}, "notes": ["Perturbation theory here doesn't take r²SCAN with spin, so the electronic permittivity, on which k² and g rest in part, is HSE06's. In our tests HSE06's electronic permittivity was 5% below the measured one in MnO, and 7 to 25% below PBEsol+U's in four oxides.", "The coefficients are the independent ones of one structural domain, in Voigt's notation, with x along a and y in the plane of a and b. e is for a held strain, and d for a free crystal. Both change sign in the inverted crystal.", "The values leave out spin–orbit coupling.", "The remaining notes are on the crystal's structure and ground state.", "r²SCAN can choose the wrong magnetic order, or give one to a crystal that really has none."], "caution": "Some of these results are doubtful; see the notes after them.", "structure": {"cell": {"a": 4.621, "c": 9.297}, "sites": [["Ga", "2a", 0, 0, 0], ["Mo", "2a", 0, 0, 0.3324], ["Sb", "2a", 0, 0, 0.6658], ["O", "4c", 0.194, 0.194, 0.8331], ["O", "4c", 0.1958, 0.1958, 0.1629], ["O", "4c", 0.1976, 0.1976, 0.5016]], "relaxed_in": "r²SCAN", "starting_structure": "a calculated one from the Alexandria database"}, "values": {"largest_longitudinal_e_C_per_m2": 0.03, "largest_longitudinal_d_pC_per_N": 0.1, "largest_shear_d_pC_per_N": 0.3, "size_of_hydrostatic_d_pC_per_N": 0.1, "largest_longitudinal_g_mV_m_per_N": 1.0, "largest_thickness_coupling_k2_percent": 0.0, "largest_shear_thickness_coupling_k2_percent": 0.0, "largest_clamped_film_e31f_C_per_m2": 0.03, "largest_harvesting_figure_GPa": 0.01, "e_C_per_m2": {"e15": 0.03, "e31": 0.01, "e33": 0.02}, "d_pC_per_N": {"d15": 0.3, "d31": 0.0, "d33": 0.0}, "elastic_constants_GPa": {"C11": 288, "C12": 191, "C13": 161, "C33": 451, "C44": 88.6, "C66": 206}}, "ground_state": {"method": "r²SCAN", "program": "dft", "energy_above_hull_meV_per_atom": 60, "magnetic_order": "antiferromagnetic"}, "notes_on_the_results": {"notes": ["The longitudinal e is largest in size along any direction 46° from c, at +0.03 C/m². Of that, −0.02 comes from the electrons with the atoms held, and +0.05 from the atoms' shifts, to which the vibration at 536 cm⁻¹ (97% O, by kinetic energy) gives +0.10.", "A plate's most nearly longitudinal thickness vibration has a coupling k² of under 0.1%, however the plate is cut. A shear thickness vibration's k² is under 0.1% in any cut.", "In a film that its substrate holds in the plane, the transverse coefficient e₃₁,f, which is the charge on its faces for a stretch in the plane, is up to 0.03 C/m² in size, with the film's normal along any direction 61° from c. The harvesting figure e₃₁,f²/ε is under 0.1 GPa.", "In size, the largest longitudinal d is 0.1 pC/N, along any direction 53° from c. The largest voltage coefficient g of a plate with electrodes on its faces, which is d over the free crystal's permittivity, both along its normal, is 1.0 mV m/N, along any direction 51° from c. The largest shear coefficient of any cut is 0.3 pC/N in size, with the field along any direction normal to c, and the shear in a plane that contains the field. The hydrostatic coefficient, which is the polarisation that an equal pressure on all sides gives, is 0.1 pC/N in size. For a field along the polar axis, in whichever sense gives the larger result, the least of the three principal strain coefficients is −0.7 pC/N. That is no further from zero than its error of 0.8 pC/N, so its sign isn't settled.", "No total e here reaches 0.1 C/m², and two programs' values can differ by 0.02 C/m², so e and the figures that follow from it are rough.", "A comparison in PBEsol, with a U of 4.38 eV on Mo, on the crystal relaxed again, gave no result. Under a small strain the magnetic atoms' orbitals changed their filling, so the response couldn't be followed. That relaxation, and any run in PBEsol with phonons or Berry phases, count in this record's times, but not in its values.", "The remaining notes are on the crystal's structure and ground state.", "In its magnetic order, a distortion strains the crystal by up to 0.6% and shifts atoms by up to 0.02 Å, which is averaged out in the structure that is given.", "Without a U, the gap in r²SCAN of a compound with moments on an open d shell can be several times too narrow."]}, "run_times": {"this_property": ["r²SCAN finite-difference Γ-point phonons with their ground state (36 atoms, 90 k-points, spin-polarised): 40 min on 16 vCPUs (AMD EPYC).", "r²SCAN single point with Berry-phase polarisation, 64 runs (36 atoms, spin-polarised): from 47 s to 3.0 min (both of those: 128 k-points) on 16 vCPUs (AMD EPYC), summing to 2.0 h.", "HSE06 single point (36 atoms, 24 k-points, spin-polarised): 93 s on 16 vCPUs (AMD EPYC).", "HSE06 DFPT permittivity and Born charges with their ground state (36 atoms, 24 k-points, further k-points of its own for the field's response, spin-polarised): 13 min on 32 vCPUs (AMD EPYC).", "PBEsol+U single point, 2 runs (36 atoms, 24 k-points, spin-polarised): 37 to 49 s each on 4 vCPUs (AMD EPYC).", "PBEsol+U single point (36 atoms, 90 k-points, spin-polarised): 41 s on 16 vCPUs (AMD EPYC).", "PBEsol+U search for the lowest filling of the orbitals (36 atoms, 8 k-points, spin-polarised, light settings): 3.6 min on 4 vCPUs (AMD EPYC).", "PBEsol+U relaxation (36 atoms, 24 k-points, spin-polarised, 7 steps): 38 s on 16 vCPUs (AMD EPYC).", "PBEsol+U single point with band energies, 2 runs (36 atoms, 90 k-points, spin-polarised): 41 s (bands at 10 k-points) and 75 s (bands at 67 k-points) on 16 vCPUs (AMD EPYC).", "PBEsol+U DFPT Γ-point phonons, permittivity and Born charges with their ground state (36 atoms, 32 k-points, further k-points of its own for the field's response, spin-polarised): 7.9 min on 16 vCPUs (AMD EPYC).", "PBEsol+U single point with Berry-phase polarisation, 6 runs (36 atoms, 112 k-points, spin-polarised): 55 s to 1.8 min each on 16 vCPUs (AMD EPYC), summing to 6.9 min.", "Together these used 55 vCPU-hours."]}}